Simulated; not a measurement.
{"material": "amorphous Ti₆₅Al₂₉Si₆ oxide", "family": "amorphous high-κ oxides", "design": {"base": "Ti", "second": "Al", "second_percent": 29, "third": "Si", "third_percent": 6, "fourth": null, "fourth_percent": 0, "nitrogen": 0}, "nominal_atomic_percent": {"Al": 10.16, "O": 64.97, "Si": 2.1, "Ti": 22.77}, "method": "One cell of this glass, which learned potentials quenched from the melt and DFT then relaxed. One cell's values scatter about the glass's. Springs kept the hot anions from pairing. So fast a quench leaves more disorder than a real glass has, and the composition may really crystallise or unmix. VASP then calculated the cells in r²SCAN+rVV10 at one k-point, without spin. A cell counts as relaxed if no force is over 0.15 eV/Å. A learned potential proposes how the ions follow a strain or a field, and directions in which it slides are pinned. That can leave one cell's modulus a fifth too high. The moduli are Voigt's averages, an upper bound. Neighbours are counted within 1.32 times the cation's usual distance to its three nearest anions, and their means are over the cations. The mean bond length averages each kind of bond's median. The formation energy is from the elements' crystals and molecules, whose runs had their own cutoff and k-meshes, with no correction. The electrons' responses are plain r²SCAN's. The spectrum is of independent electrons on a finer mesh, with the empty bands raised by HSE06's shift. Tauc's line is fitted where α is 30,000 to 200,000 per cm, and no gap is given where it ends well below the cells' lowest transitions. The index is at 633 nm, from ε∞ in a finite field, with that spectrum's dispersion.", "check_against_measurements": {"summary": "Against measurements on dense films and bulk glasses of oxides and oxynitrides, this method's mean error, and its root-mean-square error in a change, were: density 1% low and 5% (45 cases); Young's modulus 18% low and 21% (29 cases); index 1% high and 3% (34 cases); dielectric constant κ 3% low and 37% (76 cases); Tauc gap 13% low and 23% (31 cases, and 1 with no value). Over amorphous materials of all sorts, they were 1% high and 2% for 50 bond lengths, and 1% high and 13% for 53 coordination numbers. No formation energy or thermal conductivity was compared.", "properties": {"density": {"bar": "met", "least_change_taken_as_resolved": "12%"}, "Young's modulus": {"bar": "missed, with an error in a change of 21% (23% among films), against a bar of 11% and 64% for predicting no change", "least_change_taken_as_resolved": "26%"}, "refractive index": {"bar": "missed, with an error in a change of 4.1% among films, against a bar of 3.5% and 19% for predicting no change", "least_change_taken_as_resolved": "7%"}, "dielectric constant κ": {"bar": "missed, with an error in a change of 37% (45% among films), against a bar of 15% and 90% for predicting no change", "least_change_taken_as_resolved": "57%"}, "Tauc gap": {"bar": "missed, with an error in a change of 23%, against a bar of 9% and 39% for predicting no change", "least_change_taken_as_resolved": "26%"}, "mean bond length": {"bar": "missed, with an error in a change of 2.7% among films, against a bar of 2% and 22% for predicting no change", "least_change_taken_as_resolved": "4%"}, "mean coordination number": {"bar": "missed, with an error in a change of 13% (15% among films), against a bar of 10% and 69% for predicting no change", "least_change_taken_as_resolved": "17%"}}}, "atoms_in_the_cell": {"Al": 10, "O": 63, "Si": 2, "Ti": 22}, "density_g_per_cm3": 3.727, "youngs_modulus_gpa": 136.486, "mean_coordination": 5.324, "mean_bond_length_angstrom": 1.891, "formation_energy_ev_per_atom": -3.224, "static_dielectric_constant": 20.703, "refractive_index": 2.193, "tauc_gap_ev": 4.039, "bulk_modulus_gpa": 123.776, "shear_modulus_gpa": 51.848, "electronic_dielectric_constant": 4.571, "hse06_gap_between_levels_at_gamma_ev": 3.856, "failures": [], "structure_from_the_learned_potential": {"cubic_cell_side_angstrom": 10.248, "positions_angstrom": {"Al": [[3.891, 6.439, 7.867], [2.187, 4.689, 2.518], [3.533, 3.856, 6.525], [8.376, 1.715, 4.964], [6.445, 0.467, 2.915], [5.187, 8.074, 3.466], [5.435, 6.04, 5.269], [8.19, 4.605, 6.514], [0.162, 0.792, 8.888], [7.906, 2.86, 2.044]], "O": [[9.139, 7.611, 1.961], [2.261, 0.764, 3.63], [7.632, 1.663, 3.305], [1.156, 5.19, 8.527], [9.345, 7.788, 4.68], [1.083, 9.703, 5.571], [3.298, 2.526, 4.976], [8.242, 5.084, 0.615], [0.151, 2.135, 4.694], [5.353, 6.282, 3.498], [7.108, 0.801, 8.907], [3.258, 0.331, 6.146], [1.901, 2.861, 2.13], [3.406, 6.921, 9.58], [1.861, 8.538, 0.727], [3.779, 4.615, 8.299], [0.654, 9.245, 2.732], [4.505, 2.556, 1.22], [0.116, 6.988, 10.156], [0.595, 0.98, 0.524], [6.788, 5.352, 5.952], [0.021, 2.714, 8.901], [3.949, 5.574, 6.12], [8.433, 5.42, 8.314], [3.794, 4.121, 3.191], [4.925, 2.765, 6.743], [7.868, 3.143, 7.602], [9.447, 9.615, 9.585], [8.701, 9.963, 1.714], [8.626, 3.548, 5.013], [9.646, 0.591, 7.267], [1.828, 0.298, 8.478], [4.334, 9.439, 9.592], [1.159, 4.517, 4.11], [3.443, 4.843, 0.838], [5.68, 6.074, 0.74], [0.101, 7.908, 7.417], [3.502, 8.699, 3.95], [0.828, 4.886, 1.13], [2.196, 3.062, 9.749], [6.275, 0.576, 1.177], [6.584, 3.946, 2.36], [9.351, 5.391, 3.405], [8.438, 2.531, 0.384], [5.002, 1.056, 3.732], [9.8, 5.494, 6.308], [7.813, 8.667, 6.958], [4.303, 1.627, 8.989], [6.77, 9.042, 3.382], [9.622, 3.121, 2.465], [2.241, 6.542, 2.281], [5.507, 7.195, 8.173], [4.626, 8.355, 1.748], [3.262, 0.492, 1.564], [6.092, 3.484, 9.352], [6.88, 8.457, 10.13], [5.354, 0.001, 7.108], [1.938, 3.136, 6.989], [8.843, 10.222, 4.784], [3.246, 8.189, 7.265], [6.842, 1.493, 5.895], [5.465, 7.857, 5.394], [1.742, 7.035, 5.163]], "Si": [[1.351, 3.562, 8.431], [9.976, 3.672, 3.991]], "Ti": [[3.452, 10.087, 8.089], [8.761, 8.995, 3.388], [4.849, 1.291, 5.6], [4.036, 3.611, 9.84], [2.463, 9.258, 2.417], [9.487, 5.839, 1.558], [5.18, 4.962, 2.148], [7.834, 3.887, 9.446], [0.527, 2.671, 0.815], [4.61, 0.775, 0.364], [9.496, 9.296, 6.419], [0.145, 6.272, 4.808], [6.08, 8.497, 7.011], [7.697, 9.988, 0.041], [1.73, 1.298, 5.231], [9.997, 6.381, 8.255], [3.464, 2.176, 2.885], [5.163, 7.658, 0.105], [6.417, 1.99, 7.779], [2.024, 6.512, 0.481], [2.532, 8.568, 5.589], [10.24, 8.845, 0.912]]}}, "structure_relaxed_by_dft": {"cubic_cell_side_angstrom": 10.207, "positions_angstrom": {"Al": [[3.876, 6.424, 7.822], [2.182, 4.68, 2.51], [3.487, 3.857, 6.464], [8.36, 1.709, 4.951], [6.435, 0.473, 2.917], [5.178, 8.05, 3.426], [5.429, 6.027, 5.239], [8.161, 4.575, 6.505], [0.157, 0.806, 8.865], [7.87, 2.842, 2.022]], "O": [[9.066, 7.554, 1.965], [2.24, 0.733, 3.601], [7.637, 1.649, 3.29], [1.166, 5.203, 8.543], [9.329, 7.755, 4.692], [1.08, 9.655, 5.568], [3.244, 2.527, 4.928], [8.226, 4.938, 0.631], [0.128, 2.12, 4.651], [5.347, 6.262, 3.469], [7.038, 0.778, 8.871], [3.249, 0.348, 6.102], [1.883, 2.848, 2.132], [3.384, 6.916, 9.521], [1.838, 8.515, 0.695], [3.754, 4.609, 8.252], [0.645, 9.157, 2.741], [4.474, 2.571, 1.187], [0.077, 6.948, 10.135], [0.607, 0.974, 0.531], [6.774, 5.356, 5.948], [10.196, 2.753, 8.903], [3.934, 5.573, 6.078], [8.389, 5.362, 8.307], [3.786, 4.106, 3.177], [4.883, 2.776, 6.684], [7.838, 3.086, 7.548], [9.412, 9.579, 9.543], [8.687, 9.918, 1.722], [8.586, 3.54, 5.012], [9.602, 0.628, 7.245], [1.817, 0.336, 8.439], [4.352, 9.413, 9.524], [1.166, 4.503, 4.108], [3.386, 4.849, 0.841], [5.656, 5.996, 0.683], [0.105, 7.873, 7.408], [3.512, 8.674, 3.914], [0.824, 4.866, 1.132], [2.196, 3.037, 9.708], [6.253, 0.591, 1.188], [6.546, 3.902, 2.375], [9.317, 5.374, 3.424], [8.385, 2.396, 0.387], [4.976, 1.072, 3.686], [9.778, 5.457, 6.325], [7.775, 8.646, 6.961], [4.29, 1.633, 8.914], [6.743, 9.008, 3.364], [9.575, 3.135, 2.445], [2.201, 6.542, 2.285], [5.497, 7.167, 8.156], [4.596, 8.296, 1.708], [3.266, 0.488, 1.542], [6.076, 3.435, 9.299], [6.879, 8.426, 10.126], [5.338, 0.046, 7.069], [1.896, 3.152, 6.958], [8.8, 10.169, 4.794], [3.277, 8.18, 7.227], [6.792, 1.489, 5.831], [5.455, 7.842, 5.372], [1.771, 7.007, 5.162]], "Si": [[1.342, 3.574, 8.416], [9.924, 3.679, 3.98]], "Ti": [[3.451, 10.105, 8.045], [8.758, 8.951, 3.387], [4.841, 1.308, 5.545], [4.028, 3.604, 9.796], [2.457, 9.195, 2.377], [9.434, 5.787, 1.561], [5.164, 4.933, 2.134], [7.843, 3.778, 9.38], [0.504, 2.661, 0.831], [4.609, 0.771, 0.35], [9.455, 9.266, 6.42], [0.178, 6.25, 4.827], [6.038, 8.485, 6.993], [7.673, 9.98, 0.052], [1.702, 1.282, 5.199], [9.936, 6.358, 8.253], [3.433, 2.158, 2.869], [5.176, 7.608, 0.071], [6.34, 1.96, 7.738], [2.024, 6.475, 0.47], [2.557, 8.553, 5.56], [10.176, 8.779, 0.909]]}}, "run_times": ["melt and quench on the learned potential PET-MAD-S 1.6 (with VASP's single points, to correct its pressure), 6 runs (97 to 100 atoms): 6,734 to 9,759 s each on 4 vCPUs (AMD EPYC).", "r²SCAN+rVV10 relaxation in VASP, 6 runs (97 to 100 atoms): 472 to 3,195 s each on 16 vCPUs (AMD EPYC).", "r²SCAN response to a field in VASP, 4 runs (97 to 100 atoms): 689 to 1,805 s each on 16 vCPUs (AMD EPYC, Intel Xeon).", "r²SCAN+rVV10 force constants in VASP, 4 runs (97 to 100 atoms): 373 to 1,652 s each on 16 vCPUs (AMD EPYC, Intel Xeon).", "r²SCAN+rVV10 elastic constants in VASP, 6 runs (97 to 100 atoms): 976 to 4,499 s each on 16 vCPUs (AMD EPYC).", "HSE06 levels in VASP, 4 runs (97 to 100 atoms): 116 to 363 s each on 16 vCPUs (AMD EPYC, Intel Xeon).", "r²SCAN optical spectrum in VASP, 4 runs (97 to 100 atoms): 541 to 899 s each on 16 vCPUs (AMD EPYC)."]}